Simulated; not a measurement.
{"formula": "In2AlSb3", "space_group": "I-4m2", "property": "surface energy and band edges", "of": {"face": "(1 1 6)", "termination": "In2AlSb3, with In2AlSb3 at 2.26 Å beneath it as cut"}, "method": {"name": "r²SCAN+rVV10 on a slab, with HSE06 for the band edges that are marked so", "program": "dft", "known_error": "In our tests on ten faces, ionisation energies were on average 0.4 eV off in HSE06 and 0.8 in r²SCAN, and up to 1.1 and 1.7 too low (MgO), and seven faces' affinities 0.3 and 0.4 eV off on average, and up to 0.9 and 1.2; the surface energy is untested."}, "notes": ["The cut breaks 4.6 In–Sb (2.80 to 2.81 Å) and 2.3 Al–Sb (2.69 Å) bonds per nm², for the two new faces together.", "The slab is bare and stoichiometric. A learned potential (PET-OMat) chose its cut and starting positions, from which r²SCAN+rVV10 relaxed it, with its middle held. A reconstruction may have been missed.", "The remaining notes are on the crystal's structure and ground state.", "Without spin–orbit coupling, a narrow gap in r²SCAN+rVV10 of a compound of Sb, Te, Hg or Tl can be too wide as well as too narrow.", "With spin–orbit coupling a gap in r²SCAN+rVV10 is usually too narrow, so it needn't be nearer the real one than the gap without."], "values": {"surface_energy_J_per_m2": 0.61, "ionisation_energy_eV": 4.79, "electron_affinity_eV": 4.1, "ionisation_energy_hse06_eV": 4.91, "electron_affinity_hse06_eV": 3.96, "gap_at_face_eV": 0.69, "tensile_surface_stress_averaged_over_directions_N_per_m": 0.5, "outer_atoms_move_out_from_slab_middle_A": {"Sb": {"least": 0.24, "greatest": 0.35}, "In": -0.5, "Al": -0.62}}, "structure": {"cell": {"a": 4.519, "c": 19.214}, "sites": [["In", "4e", 0, 0, 0.3365], ["Al", "2a", 0, 0, 0], ["Sb", "2c", 0, 0.5, 0.25], ["Sb", "4f", 0, 0.5, 0.5762]], "relaxed_in": "r²SCAN+rVV10", "starting_structure": "a calculated one, made by putting other elements into a structure from the Materials Project or the Crystallography Open Database and relaxing it with the learned potential PET-OMat", "slab": {"atoms": 48, "thickness_A": 18.1, "surface_cell": {"a": 6.39, "b": 13.57, "gamma": 90.0}}}, "ground_state": {"method": "r²SCAN+rVV10", "program": "dft", "energy_above_hull_meV_per_atom": 8, "magnetic_order": "none"}, "notes_on_the_results": {"notes": ["The values leave out spin–orbit coupling, which takes the crystal's gap from 0.69 to 0.48 eV, and can move both band edges."]}, "run_times": {"this_property": ["The learned potential PET-OMat, first guess at the structure, which DFT may not use (6 atoms): 8 s on 4 vCPUs (Intel Xeon).", "The learned potential PET-OMat, screening and relaxations of candidate slabs, 4 runs (at most 128 atoms): from 35 s (1 face) to 4.5 min (13 faces) on 16 vCPUs, summing to 7.2 min.", "r²SCAN+rVV10 relaxation in a fixed cell, 6 runs (cell with vacuum): from 22 s (24 atoms, 16 k-points, 5 steps) to 91 s (48 atoms, 10 k-points, 5 steps) on 16 vCPUs (AMD EPYC), summing to 5.0 min.", "r²SCAN+rVV10 single point, 14 runs: from 19 s (30 atoms, 6 k-points, cell with vacuum) to 3.4 min (36 atoms, 72 k-points, cell with vacuum) on 16 vCPUs (AMD EPYC), summing to 15 min.", "r²SCAN+rVV10 single point, 7 runs: from 15 s (6 atoms, 225 k-points) to 2.0 min (6 atoms, 1,080 k-points) on 4 vCPUs (AMD EPYC), summing to 4.6 min.", "r²SCAN+rVV10 single point with band energies, 3 runs (cell with vacuum): from 69 s (36 atoms, 25 k-points, bands at 20 k-points) to 2.2 min (48 atoms, 14 k-points, bands at 13 k-points) on 16 vCPUs (AMD EPYC), summing to 4.9 min.", "r²SCAN+rVV10 single point with band energies, 2 runs (6 atoms, bands at 1 k-point): 9 s (72 k-points) and 9 s (147 k-points) on 4 vCPUs (AMD EPYC).", "HSE06 single point (6 atoms, 72 k-points): 11 s on 16 vCPUs (AMD EPYC).", "HSE06 single point, 3 runs (cell with vacuum): from 9.5 min (24 atoms, 9 k-points) to 27 min (30 atoms, 6 k-points) on 16 vCPUs (AMD EPYC), summing to 50 min.", "Together these used 22 vCPU-hours.", "These runs were for 5 cuts of its faces together."]}}